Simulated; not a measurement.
{"formula": "RbNa2AuO2", "space_group": "Pnnm", "property": "lattice thermal conductivity", "of": {"temperature_K": 600}, "method": {"name": "the phonons' Boltzmann equation with three-phonon, four-phonon and isotope scattering, and wave-like tunnelling between branches, on forces from r²SCAN", "program": "The DFT code, phono3py 4.13 and FourPhonon 1.3, with our own scripts for the force constants", "known_error": "In our tests near 300 K, some in PBEsol, crystals that were too anharmonic for this method or had imaginary modes came out at 0.3 to 4 times the measured value."}, "notes": ["Wavevectors q are in the reciprocal axes of the conventional cell.", "The values leave out spin–orbit coupling.", "The remaining notes are on the crystal's structure and ground state.", "In our tests on compounds of Rh, Ir, Pd, Pt or Au with oxygen or a halogen, the gap in r²SCAN was typically 30 to 50% narrower than HSE06's, which may itself be too wide.", "With spin–orbit coupling a gap in r²SCAN is usually too narrow, so it needn't be nearer the real one than the gap without."], "caution": "Some of these results are doubtful; see the notes after them.", "values": {"conductivity_W_per_m_K": null}, "structure": {"cell": {"a": 5.631, "b": 9.89, "c": 4.046}, "sites": [["Rb", "2a", 0, 0, 0], ["Na", "4g", 0.4334, 0.2267, 0], ["Au", "2c", 0, 0.5, 0], ["O", "4g", 0.2249, 0.658, 0]], "relaxed_in": "r²SCAN", "starting_structure": "a measured one from the Crystallography Open Database"}, "ground_state": {"method": "r²SCAN", "program": "dft", "energy_above_hull_meV_per_atom": 0, "magnetic_order": "none"}, "notes_on_the_results": {"notes": ["The conductivity isn't settled, since in displacements as large as thermal motion's at 600 K the cubic forces are 35.2% of the harmonic ones, and we trust force constants of the lattice at rest only up to 30%. The fitted force constants give no imaginary phonon.", "Its phonons' widths are on average 9.4% of their frequencies, where we trust this perturbation theory only up to 8%. Without four-phonon scattering, whose calculated rates are unsure once they are so high, the mean width would be 5.8%. The solution itself came to 1.03 W/(m K), as a mean over directions. That and the figures below may be far off, and count as no values. In our tests, crystals that were too anharmonic mostly came out at 0.4 to 0.9 times their measured conductivities, but CuI at 4 times. The force constants were fitted to the forces in 118 randomly displaced supercells, with Born charges found by perturbation theory with r²SCAN.", "By direction, the solution came to 1.00 W/(m K) along a, 0.94 along b and 1.16 along c.", "The heat capacity is 2.14 MJ/(m³ K). In displacements as large as classical thermal motion's, the cubic forces are 35% of the harmonic ones. The strongest bonds set that figure, which says little of a loosely held atom. Over all the modes, most of which carry little heat, the phonons' widths are on average 9.4% of their frequencies, and would be 5.8% without four-phonon scattering. Four-phonon collisions make 24% of the scattering of those that carry the heat.", "Half of the heat is carried by phonons below 38 cm⁻¹, and nine tenths below 194, in a spectrum that reaches 623 and whose widest gap runs from 383 to 543. Half is carried by free paths of over 4.7 nm, in modes that hold 1.3% of the heat capacity. Half is carried by phonons that are faster than 1.7 km/s, and half by those that live longer than 2.9 ps. These medians follow whichever modes still carry the heat, so more scattering can raise them.", "By frequency, in steps of 25 cm⁻¹ from zero, the shares of the heat are 34, 26, 14, 3, 2, 4, 4, 3, 3 and 2%, with 3% above 250. By branch, counted from the lowest at each wavevector, the first 6 carry 24, 17, 19, 4, 4 and 3%, and the other 30 together 29%.", "These are the 8 modes with the largest shares of the heat on this mesh of 825 wavevectors, each with its number of equivalent wavevectors, its frequency, speed and lifetime, and their joint share: branch 2 at q = (0, 1/5, 0), ×2, 17 cm⁻¹, 2.4 km/s, 38 ps, 2.8%; branch 3 at q = (1/11, 0, 0), ×2, 18 cm⁻¹, 3.2 km/s, 27 ps, 2.5%; branch 1 at q = (1/11, 0, 1/15), ×4, 13 cm⁻¹, 1.7 km/s, 48 ps, 2.4%; branch 3 at q = (0, 0, 1/15), ×2, 19 cm⁻¹, 3.4 km/s, 19 ps, 2.1%; branch 1 at q = (0, 1/5, 1/15), ×4, 12 cm⁻¹, 1.3 km/s, 61 ps, 1.9%; branch 1 at q = (1/11, 1/5, 0), ×4, 12 cm⁻¹, 1.4 km/s, 50 ps, 1.9%; branch 1 at q = (1/11, 1/5, 1/15), ×8, 15 cm⁻¹, 1.7 km/s, 17 ps, 1.6%; branch 2 at q = (1/11, 1/5, 1/15), ×8, 21 cm⁻¹, 2.0 km/s, 12 ps, 1.6%. The modes nearest Γ also stand for the longer waves that the mesh misses, so their shares, and those of the lowest frequencies, depend on the mesh. The four-phonon rates are sampled at random, so the lifetime and share of a mode that is scattered mostly that way can be far off.", "It would be 30% higher without four-phonon scattering, the same with one isotope of each element, and the same by relaxation times, which treat every collision as resisting the flow. Tunnelling between modes gives 24% of it, or 0.25 W/(m K), which is left out of the shares of the heat above. Our own correction for the longest sound waves, which phono3py's mesh samples poorly, gives 9% of the conductivity. In grains of 100 nm, whose walls scatter every phonon, it is 0.91 W/(m K), or 88% as much. That includes 0.25 W/(m K) of tunnelling, which was calculated again with the walls' scattering added to the modes' widths. Of the heat in those grains, tunnelling aside, half is carried below 46 cm⁻¹ and nine tenths below 205, and the lowest three branches carry 53%. With tunnelling, the conductivity within such a grain is 0.88 W/(m K) along a, 0.82 along b and 1.04 along c. Tunnelling isn't calculated again for the mean values without four-phonon scattering and with one isotope of each element, but is held at 0.25 W/(m K).", "By the fitted force constants, the lowest optical mode at Γ is 40 cm⁻¹, with 57% of its kinetic energy on Rb and 39% on Au; and the lowest mode of the waves that double the cell, at q = (1/2, 0, 1/2), is 26 cm⁻¹, with 45% of its kinetic energy on Rb and 43% on Au. Under 40 cm⁻¹ the fit can be off by tens of cm⁻¹, and can hide a weak instability. A mode can be low because its atoms are heavy, so these shares needn't show which atom is held most loosely.", "At 600 K its phonons are strongly damped. Heat then also shifts their frequencies, which is left out, and can change the value by a third or more.", "A separate calculation of its harmonic spectrum, by frozen waves, found no imaginary mode at its own wavevectors."]}, "run_times": {"this_property": ["Drawing of randomly displaced supercells: 2 s on 4 vCPUs (AMD EPYC).", "r²SCAN single point, 56 runs: from 13 s (36 atoms, 6 k-points) to 31 s (48 atoms, 6 k-points) on 4 vCPUs (AMD EPYC), summing to 19 min.", "r²SCAN single point, 66 runs: from 8 s (60 atoms, 4 k-points) to 16 s (60 atoms, 2×2×2 k-mesh) on 16 vCPUs (AMD EPYC), summing to 12 min.", "r²SCAN DFPT permittivity and Born charges with their ground state (12 atoms, 60 k-points, further k-points of its own for the field's response): 17 s on 16 vCPUs (AMD EPYC).", "phono3py and FourPhonon, phonon Boltzmann transport with three-phonon scattering and randomly sampled four-phonon processes, after a fit of force constants to given forces (12 atoms, 825 three-phonon q-points): 3.6 min on 16 vCPUs (Intel Xeon).", "Together these used 5.4 vCPU-hours."]}}